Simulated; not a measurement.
{"formula": "Mg2Si", "space_group": "Fm-3m", "property": "self-trapping of a carrier as a small polaron", "of": {"carrier": "electron"}, "method": {"name": "r²SCAN supercell at one k-point, searched from several distortions in PBEsol, with the carrier's self-interaction avoided by taking its energy from an orbital of the distorted, neutral cell and its forces from a run with a twentieth of it", "program": "VASP 6.6.1, with our DFT code for the permittivities", "known_error": "In 34 cases in oxides and halides, of which only three were free holes, it agreed with measurement on whether a carrier traps itself."}, "notes": ["A starting distortion around a single atom was calculated for Mg, and for no other element."], "caution": "The crystal's structure or ground state is in some doubt; see the notes after the results.", "structure": {"cell": {"a": 6.338}, "sites": [["Mg", "8c", 0.25, 0.25, 0.25], ["Si", "4a", 0, 0, 0]], "relaxed_in": "r²SCAN", "starting_structure": "a measured one from the Crystallography Open Database"}, "values": {"trapping_energy_eV": 0.0}, "ground_state": {"method": "r²SCAN", "program": "our DFT code", "energy_above_hull_meV_per_atom": 0, "magnetic_order": "none"}, "notes_on_the_results": {"notes": ["The supercell has 48 atoms, and its images lie 11.0 Å apart. In that cell, at one mean-value k-point, away from Γ, VASP relaxed two starting distortions with PBEsol, in which none bound the electron, and then the likeliest of them with r²SCAN. In r²SCAN, at that k-point, the undistorted cell's lowest empty orbital is 57% on Mg and 43% on Si, counting only what lies within spheres about the atoms, which would miss much of it if it is s-like.", "No self-trapped electron was found. From the likeliest starting structure it spread too far to count as localised in both functionals, even when the forces that it exerts on the atoms were artificially increased. So the trapping energy is given as 0. A large polaron, wider than the cell, isn't ruled out.", "The remaining notes are on the crystal's structure and ground state.", "In r²SCAN, a gap as narrow as this crystal's is often half the real one, or less."]}, "run_times": {"this_property": ["Our DFT code, r²SCAN single point (3 atoms, 5×5×5 k-mesh): 4 s on 4 vCPUs (AMD EPYC).", "Our DFT code, r²SCAN DFPT Γ-point phonons, permittivity and Born charges with their ground state (3 atoms, 6×6×6 k-mesh, 9×9×9 k-mesh for the density and further k-points of its own for the field's response): 16 s on 4 vCPUs (AMD EPYC)."]}}